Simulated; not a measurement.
{"material": "P4₁2₁2 SiO₂(100) on Im-3m Fe(110)", "what": "A dielectric film's permittivity, and the inverse capacitance of its ideal interface, calculated in r²SCAN+rVV10", "check_against_measurements": "The interface capacitance from this method failed its check against measurements, so it is only an ideal, abrupt interface's and shouldn't be taken for a real device's. On six measured capacitors it did worse than guessing, being about 60 m²/F too low for two of amorphous Al₂O₃, for which sapphire stood in, and from 7 too low to 9 too high for the others. The permittivities were far better than guessing, but also missed the bars that were set beforehand: the static one through a few crystals with soft modes, and the electronic one narrowly.", "cell": {"method": "Both lattices are from r²SCAN+rVV10 in VASP, and the electrode is strained to fit the film. This is the pair's smallest fit, whose faces needn't be those that would grow. The learned potential PET-MAD, with D3's dispersion, relaxed 32 placings and chose the endings and how the two lie. The potential has no spin, so it held the electrode rigid, with stand-ins for any Fe or Co. r²SCAN+rVV10 in our DFT code then relaxed the stack to 0.01 eV/Å, within any symmetry that it nearly had, and with the electrode's last 3 Å held where that potential left it. In DFT the electrode started as a ferromagnet. It wasn't searched for unstable modes, and nothing tests whether the two would react.", "film": {"bulk_lattice_lengths_A": [4.954, 4.954, 6.855], "atoms": 60, "thickness_between_outer_atoms_A": 23.4, "plane_at_the_interface_before_relaxing": "1 Si and 1 O"}, "electrode": {"bulk_lattice_lengths_A": [2.855, 2.855, 2.855], "atoms": 30, "thickness_between_outer_atoms_A": 8.2, "plane_at_the_interface_before_relaxing": "6 Fe", "strain_in_the_plane": "+0.2% and −2.0%"}, "shortest_distance_across": "2.04 Å, from the electrode's Fe to the film's O"}, "definitions": "The permittivity is along the film's normal. For a film of thickness t, 1/C per area is t/(ε ε₀) plus this one interface's inverse capacitance, and a capacitor's other interface adds its own. t counts from where the film would begin if all its atoms had the density of its middle, and each Å by which that plane is moved into the film adds 11.29/ε m²/F. A negative value only means that the film acts thinner than t. The added oxide thickness is the same quantity in Å of SiO₂. The electrode's imperfect screening is included. A small part of that, the Fermi level's rise within its bands, was worked out from its levels outside the program. Here t counts from 1.06 Å above the electrode's highest atom. Our DFT code's own output counts t from the input's dielectric_boundary, midway between the two sides, and lacks that small part, so it prints another value.", "with_relaxed_ions": {"method": "r²SCAN+rVV10, on 5×4 k-points with 0.15 eV of Gaussian smearing. A charged sheet over the film draws in 3×10¹² electrons per cm², and the values come from a straight line through the potential's change in the film. The ions relax in its field, at 0 K, with the film free along its normal and in shear but clamped in its plane. Constant forces cancel those that the first relaxation left.", "program": "Our DFT code (PAW, 500 eV)", "known_error": "The permittivity was a median of 4% from measurements at room temperature, on 39 crystals, but four of the five measured above 30 came out 18 to 110% too high. The inverse capacitance failed its check, and in trials on about 40 stacks a thicker film, a tighter relaxation or an electrode's finer k-mesh moved it by up to 0.8 m²/F, but for one that then fell into another structure.", "moment_of_the_cell_bohr_magnetons": 81.3, "errors_from_the_lines_bend_and_any_leak_alone": {"permittivity": 0.04, "inverse_capacitance_m2_per_F": 0.3}, "static_permittivity": 4.11, "inverse_interface_capacitance_m2_per_F": -2.1, "added_oxide_thickness_A": -0.7}, "with_frozen_ions": {"method": "r²SCAN+rVV10, on 5×4 k-points with 0.15 eV of Gaussian smearing. A charged sheet over the film draws in 3×10¹² electrons per cm², and the values come from a straight line through the potential's change in the film. The ions are frozen.", "program": "Our DFT code (PAW, 500 eV)", "known_error": "The permittivity was 5% too high on average, against 36 measured crystals. This inverse capacitance wasn't compared with measurements. A k-mesh twice as fine moved it by up to 0.3 m²/F on ten electrodes. VASP repeated it within 0.5 on five of the six stacks that had a value in both codes.", "moment_of_the_cell_bohr_magnetons": 81.3, "errors_from_the_lines_bend_and_any_leak_alone": {"permittivity": 0.004, "inverse_capacitance_m2_per_F": 0.1}, "electronic_permittivity": 2.27, "inverse_interface_capacitance_m2_per_F": -1.6, "added_oxide_thickness_A": -0.6}, "bulk_crystal": {"method": "The dielectric response of the film's bulk crystal in r²SCAN+rVV10, along the film's normal, at 0 K and in a fixed cell", "program": "our DFT code", "known_error": "Against measurements, the electronic value was 5% too high on average (41 crystals). The static one was a median of 5% off (43), but up to 60% too high where a mode is soft, and over three times too high in rutile.", "pressure_at_this_lattice_GPa": -0.6, "static_permittivity": 4.1, "electronic_permittivity": 2.25}, "structure": {"about": "As relaxed above. The first 60 atoms are the film's.", "cell_in_the_plane_A": [[4.954, 0.0], [0.0, 6.855]], "symbols": "O Si O O Si O O Si O O Si O O Si O O Si O O Si O O Si O O Si O O Si O O Si O O Si O O Si O O Si O O Si O O Si O O Si O O Si O O Si O O Si O Fe Fe Fe Fe Fe Fe Fe Fe Fe Fe Fe Fe Fe Fe Fe Fe Fe Fe Fe Fe Fe Fe Fe Fe Fe Fe Fe Fe Fe Fe", "positions_A": "0.81 4.45 38.96; 3.80 7.49 38.31; 0.35 7.18 38.50; 2.76 6.37 38.54; 1.23 5.73 38.25; 3.36 2.09 37.90; 1.18 5.66 36.59; 3.21 2.64 36.36; 1.69 3.04 36.06; 4.17 3.89 36.06; 0.75 4.33 35.78; 3.62 1.31 35.51; 0.88 4.71 34.20; 3.77 0.87 33.95; 0.34 7.29 33.68; 2.81 6.47 33.64; 1.28 6.02 33.35; 3.39 2.16 33.06; 1.13 5.62 31.79; 3.22 2.61 31.51; 1.70 3.05 31.26; 4.18 3.87 31.18; 0.75 4.31 30.91; 3.58 1.32 30.61; 0.93 4.73 29.36; 3.77 0.88 29.06; 0.35 7.29 28.83; 2.82 6.48 28.71; 1.29 6.03 28.47; 3.43 2.17 28.15; 1.09 5.61 26.93; 3.22 2.60 26.61; 1.69 3.05 26.40; 4.17 3.86 26.24; 0.75 4.31 26.03; 3.55 1.31 25.69; 0.97 4.73 24.49; 3.78 0.88 24.16; 0.37 7.28 23.97; 2.84 6.48 23.78; 1.30 6.03 23.58; 3.48 2.17 23.23; 1.05 5.61 22.04; 3.21 2.61 21.71; 1.66 3.06 21.57; 4.15 3.87 21.32; 0.74 4.31 21.14; 3.49 1.34 20.76; 1.02 4.70 19.60; 3.83 7.69 19.27; 0.42 7.26 19.22; 2.89 6.44 18.88; 1.33 6.02 18.72; 3.61 2.06 18.23; 1.00 5.71 17.17; 3.16 2.70 16.84; 1.63 3.19 16.94; 4.12 3.97 16.45; 0.78 4.42 16.18; 3.29 1.64 15.58; 0.35 0.14 6.00; 4.48 5.85 8.04; 0.35 0.14 10.08; 4.47 5.86 12.10; 0.33 0.10 14.10; 1.18 4.71 6.00; 0.35 3.57 8.04; 1.18 4.71 10.07; 0.33 3.56 12.08; 1.18 4.73 13.97; 2.01 2.42 6.00; 1.18 1.28 8.04; 2.00 2.43 10.07; 1.16 1.29 12.11; 1.93 2.47 14.12; 2.83 0.14 6.00; 2.01 5.85 8.04; 2.83 0.15 10.06; 2.02 5.89 12.09; 2.76 0.15 14.25; 3.66 4.71 6.00; 2.83 3.57 8.04; 3.65 4.71 10.07; 2.82 3.59 12.11; 3.66 4.75 14.24; 4.48 2.42 6.00; 3.66 1.28 8.04; 4.47 2.42 10.07; 3.63 1.28 12.12; 4.48 2.44 14.13"}, "run_times": ["structure search with the learned potential PET-MAD and D3 (90 atoms): 307 s on 16 vCPUs (AMD EPYC).", "r²SCAN+rVV10 relaxation of the stack in our DFT code (90 atoms): 1,806 s on 16 vCPUs (AMD EPYC).", "r²SCAN+rVV10 gating of the stack with frozen ions in our DFT code (90 atoms): 991 s on 16 vCPUs (AMD EPYC).", "r²SCAN+rVV10 gating of the stack with relaxed ions in our DFT code (90 atoms): 2,326 s on 32 vCPUs (AMD EPYC).", "r²SCAN+rVV10 dielectric response of the bulk crystal in our DFT code (12 atoms): 39 s on 16 vCPUs (AMD EPYC)."]}